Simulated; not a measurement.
{"formula": "Ba2Se", "space_group": "P-3m1", "property": "one free layer's structure and bands, and the energy to peel it off the crystal", "method": {"name": "r²SCAN+rVV10", "program": "dft", "known_error": "In our tests its exfoliation energies lay within the wide scatter of measurements for three crystals and 35% under the one measurement for a fourth, and of gapless layers only graphene has been compared, whose work function it put 0.3 eV too low."}, "notes": ["Energies are for each Å² that the layer has in the crystal.", "The layer's values leave out spin–orbit coupling.", "The crystal's spins or orbitals distort it. The bulk structure given here averages that out, but the layer keeps it, and its strain and contacts are counted from the distorted crystal.", "The layer was relaxed with about 14 Å of vacuum between its images, keeping its symmetry, and wasn't tested for distortions or unstable vibrations. Its cell is converged to about 0.3% by its stress, with any steps made between relaxations in fixed cells.", "The space group and the ground state are the bulk crystal's, as are the sizes of the errors in the later notes, though their warnings about the method hold for the layer too.", "The remaining notes are on the crystal's structure and ground state.", "r²SCAN+rVV10 can give a metal moments that are too large, or that the real one lacks, and can choose the wrong order."], "caution": "Some of these results are doubtful; see the notes after them.", "values": {"exfoliation_energy_meV_per_Å2": 49.0, "exfoliation_energy_meV_per_atom": 302, "layer_band_gap_eV": 0.0, "layer_states_at_fermi_level_per_eV_per_atom": 0.83, "layer_work_function_eV": 3.14, "layer_magnetic_order": null, "layer_thickness_between_outermost_nuclei_Å": 3.89, "layer_strain_when_freed_percent": -3.2, "layer_spacing_in_the_crystal_Å": 7.82, "shortest_contact_between_layers_Å": 4.8}, "structure": {"free_layer": {"layer_group_in_its_standard_setting": "p-3m1", "cell": {"a": 4.475, "b": 4.475, "gamma": 120.0}, "columns": ["element", "x", "y", "height_Å"], "atoms": [["Ba", 0.3333, 0.6667, -1.946], ["Ba", 0.6667, 0.3333, 1.946], ["Se", 0.0, 0.0, 0.0]], "relaxed_in": "r²SCAN+rVV10"}, "bulk_crystal": {"cell": {"a": 4.624, "c": 7.82}, "sites": [["Ba", "2d", "1/3", "2/3", 0.2448], ["Se", "1a", 0, 0, 0]], "relaxed_in": "r²SCAN+rVV10", "starting_structure": "a calculated one from the Alexandria database"}}, "ground_state": {"method": "r²SCAN+rVV10", "program": "dft", "energy_above_hull_meV_per_atom": 85, "magnetic_order": "ferrimagnetic"}, "notes_on_the_results": {"notes": ["Those differ slightly, which adds to the error of any difference between the runs, and can by itself fail a check.", "The crystal's moments died in the free layer, and its values are without them. But its runs passed through a lower state on the way, so it may well be magnetic, and no order is given.", "The shortest contact between the crystal's layers is Ba–Ba, which may be partly a chemical bond, unlike those in the van der Waals crystals of our tests.", "The remaining notes are on the crystal's structure and ground state.", "In its magnetic order, a distortion shifts atoms by up to 0.03 Å, which is averaged out in the structure that is given."]}, "run_times": {"this_property": ["r²SCAN+rVV10 single point, 5 runs (3 atoms, 1,296 k-points, spin-polarised): 16 to 66 s each on 16 vCPUs (AMD EPYC), summing to 3.5 min.", "r²SCAN+rVV10 single point, 3 runs (3 atoms, cell with vacuum): from 17 s (169 k-points) to 3.4 min (144 k-points, spin-polarised) on 4 vCPUs (AMD EPYC), summing to 6.6 min.", "r²SCAN+rVV10 relaxation in a fixed cell, 4 runs (3 atoms, 144 k-points, cell with vacuum): from 48 s (3 steps) to 63 s (4 steps) on 4 vCPUs (AMD EPYC), summing to 3.6 min.", "r²SCAN+rVV10 single point with band energies (3 atoms, 169 k-points, bands at 111 k-points, cell with vacuum): 28 s on 4 vCPUs (AMD EPYC).", "Together these used 98 vCPU-minutes."]}}